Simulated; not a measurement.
{"title": "On α-AlF₃(01-12) with one added AlF₃ unit, one Al atom takes 1 dmae in exchange for the surface's halide", "sort": "ligand exchange", "process": "A model of a step in thermal atomic layer etching. Materials and reagents are varied systematically, so this pair needn't be a known or workable etch.", "surface": "α-AlF₃(01-12) with one added AlF₃ unit. The reacting atom is the added Al. It starts with 5 F as neighbours, of which 1 F is terminal.", "notation": "Each energy is that of its equation's right side less the left, so it's negative where energy is released. What isn't in square brackets is a gas. dmae is 2-dimethylaminoethoxide.", "series": [{"series": "On fluorides and fluorinated surfaces, a metal atom takes 1 dmae in exchange for the surface's halide", "what_changes": "the surface", "here": "α-AlF₃(01-12) with one added AlF₃ unit"}, {"series": "On surfaces of AlF₃, a metal atom takes 1 dmae in exchange for the surface's halide", "what_changes": "the face or the site", "here": "α-AlF₃(01-12) with one added AlF₃ unit"}, {"series": "On α-AlF₃(01-12) with one added AlF₃ unit, one Al atom takes 1 of an anionic ligand in exchange for the surface's halide", "what_changes": "the ligand", "here": "dmae"}, {"series": "On α-AlF₃(01-12) with one added AlF₃ unit, one Al atom takes one dmae after another", "what_changes": "their number", "here": 1}], "method": {"slab": "The slab was cut from the crystal, at r²SCAN+rVV10's lattice, as a stoichiometric and nonpolar one whose ending the learned potential PET-MAD chose. Both its sides were relaxed in r²SCAN+rVV10 before its lowest atoms were held. One formula unit was then put on top, in the lowest place that the potential found, as a model of a rough surface. For this record DFT relaxed all but the 56 held atoms of the slab's 196 (Al₄₉F₁₄₇), in a periodic cell of 13.87 by 13.87 Å at 88° (1.92 nm²) that is 32.5 Å high.", "dft": "Plane-wave PAW DFT in our DFT code, with a cutoff of 570 eV (around which the plane waves fade out), the Γ point alone, Gaussian smearing of 0.02 eV and a dipole correction. Each gas is one molecule in a box, at the same cutoff. Structures were converged on r²SCAN+rVV10's own forces, to 0.03 eV/Å unless a doubt says otherwise, by our optimiser, in which a learned potential only chooses the next point. Each energy is then a single point with a search for lower electronic states, magnetic ones included. The values in HSE06-D3(BJ), rev-vdW-DF2, RPBE and ωB97M-V are such single points on r²SCAN+rVV10's structures, and not those methods' own minima or saddles. RPBE has no dispersion term, so can put a state that dispersion binds, as it does a large adsorbed molecule, far too high.", "search": "Each changed surface was searched with the potential PET-MAD-S 1.6, learned from r²SCAN without spin, with D3(BJ) added, in 144 to 480 relaxations from random starts, short hot dynamics, ligands placed anew and hops of anions. Only forms in which every ligand is whole and bonded to the reacting atom, and no other metal atom has moved by over 1.6 Å, were counted. Those counts include a deeper search, from new starts and with more moves of anions, for the surface without its Al atom and 3 F. The vacancy was also searched without the limit on moves, which gained 0.1 eV at most. More starts were then made from these states' forms and their relatives' (with other ligands, or more or fewer, on this slab or a like one), and most were first relaxed and ranked with a second learned potential. Such a start led DFT to the given form of [the surface with 1 dmae on its Al atom and 1 F fewer]. This record's counts and times leave out that ranking, and the starts that weren't kept. Molecules' shapes and spins were searched with the learned potential OrbMol-v2. DFT relaxed the lowest one or few of each, and its own lowest is given. A lower form may exist.", "crystal": "The bulk crystal is AlF₃ in the space group R-3c, relaxed in r²SCAN+rVV10, with a 5×5×5 mesh of k-points."}, "known_errors": ["This sort missed our check against the temperatures at which chlorosilanes and TiCl₄ begin to etch fluoride powders, which tests only an order. Over 17 cases, the energy of an atom's whole removal from one flat face in r²SCAN+rVV10 put 28 of 38 like pairs (74%) in the measured order, where the mark was 75% and chance gives 50%. Those cases rest on seven slabs, and no other ligand or sort of surface was tested.", "A search with twice the effort and another seed led DFT to a form of one of the changed surfaces over 0.1 eV lower in 11 of 46 repeated cases (by up to 1.33 eV). Those repeats were made without any deeper search. On halides, slabs with 1.5 to 2.1 times the atoms changed 12 cases' energies by 0.076 eV on average (2.1% of their mean size), and by at most 0.22. VASP, on the same structures and where it found the same total moments, changed 26 cases' energies by 0.035 eV on average (1.3% of their mean size), and by at most 0.18. A finer k-mesh changed 24 cases' energies by 0.007 eV on average (0.2% of their mean size), and by at most 0.08.", "With two or more ligands on the atom, one search alone can miss a far lower form. ", "Molecules and crystals passed our check of the changes between like cases, against measured or tabulated enthalpies, which include the vibrations that these energies lack. r²SCAN+rVV10's mean errors, with their shares of the enthalpies' mean size, were 0.17 eV (5%) for 19 sublimations of halides, 0.10 eV (9%) for 13 gaseous dimers and adducts, 0.31 eV (33%) for 9 gas reactions that each exchange two to four F for Cl (half of it from InF₃ alone) and 0.33 eV (35%) for 4 reactions that form gaseous acetylacetonates. In the first two groups its values mostly lie above the enthalpies. On r²SCAN+rVV10's structures the four shares were 4, 8, 50 and 52% in HSE06-D3(BJ); 11, 10, 39 and 46% in rev-vdW-DF2; 43, 42, 41 and 53% in RPBE; 4, 5, 35 and 24% in ωB97M-V.", "Energies are electronic ones, extrapolated to no smearing, with no zero-point, thermal or entropy terms and no spin–orbit coupling. They hold for this slab and coverage, and the slab's size wasn't varied for this case.", "These are differences between minima. No barrier was calculated, nor any decomposition of the ligands, and each gas is the one written molecule, though some would condense or form larger ones."], "values": [{"quantity": "energy to take up the last ligand from its acid", "definition": "[the starting surface] + Hdmae → [the surface with 1 dmae on its Al atom and 1 F fewer] + HF", "eV": {"r²SCAN+rVV10": -1.16, "HSE06-D3(BJ)": -1.05, "rev-vdW-DF2": -0.96, "ωB97M-V": -1.25}}, {"quantity": "energy for the atom to leave with its ligands", "definition": "[the surface with 1 dmae on its Al atom and 1 F fewer] → [the surface without its Al atom and 3 F] + AlF₂(dmae)", "eV": {"r²SCAN+rVV10": 3.77, "HSE06-D3(BJ)": 3.36, "rev-vdW-DF2": 3.03, "ωB97M-V": 3.67}}, {"quantity": "energy for the atom to leave as its plain halide", "definition": "[the starting surface] → [the surface without its Al atom and 3 F] + AlF₃", "eV": {"r²SCAN+rVV10": 3.51, "HSE06-D3(BJ)": 3.19, "rev-vdW-DF2": 2.85, "RPBE": 1.82, "ωB97M-V": 3.32}, "agreement": "The 4 methods with dispersion agree on the sign, and span 0.66 eV, or 19% of r²SCAN+rVV10's value. RPBE, without dispersion, has the same sign as r²SCAN+rVV10."}, {"quantity": "energy of the whole removal from this site", "definition": "[the starting surface] + Hdmae → [the surface without its Al atom and 3 F] + AlF₂(dmae) + HF", "eV": {"r²SCAN+rVV10": 2.6, "HSE06-D3(BJ)": 2.31, "rev-vdW-DF2": 2.07, "RPBE": 1.3, "ωB97M-V": 2.42}, "agreement": "The 4 methods with dispersion agree on the sign, and span 0.53 eV, or 20% of r²SCAN+rVV10's value. RPBE, without dispersion, has the same sign as r²SCAN+rVV10."}, {"quantity": "energy of the whole removal from the bulk crystal", "definition": "[one Al atom's share of the bulk crystal] + Hdmae → AlF₂(dmae) + HF", "eV": {"r²SCAN+rVV10": 2.52, "HSE06-D3(BJ)": 2.26, "rev-vdW-DF2": 2.05, "RPBE": 1.3, "ωB97M-V": 2.36}, "agreement": "The 4 methods with dispersion agree on the sign, and span 0.47 eV, or 19% of r²SCAN+rVV10's value. RPBE, without dispersion, has the same sign as r²SCAN+rVV10."}], "states": {"about": "All of these are r²SCAN+rVV10's, unless a key names another method. An atom's number is its place in the cell, and a bonded neighbour is any atom within about 1.3 times the sum of the covalent radii. A slab's gap and edges are those of the whole thin slab at its k-points, surface states and underside included, so they aren't the material's own. Where a molecule has no bound empty level, its LUMO is a state of its box. The dipole is the whole cell's, and is positive where its positive end is on top. Numbers differ from state to state. Positions are those of the reacting atom, its ligands and their bonded neighbours, or of the atoms around a vacancy, with the vacuum along +z.", "each": [{"state": "the starting surface", "formula": "Al₄₉F₁₄₇", "bonded_neighbours_Å": {"Al193": "F195 1.63, F181 1.83, F196 1.84, F194 1.84, F183 1.85"}, "bonds_that_tie_it_to_the_surface_Å": {"Al193": [1.83, 1.84, 1.84, 1.85]}, "bader_charges_e": {"Al193": 2.64}, "gap_eV": {"r²SCAN+rVV10": 6.67, "HSE06-D3(BJ)": 8.11}, "band_edges_from_the_vacuum_eV": {"r²SCAN+rVV10": {"highest_filled": -9.94, "lowest_empty": -3.27}, "HSE06-D3(BJ)": {"highest_filled": -11.13, "lowest_empty": -3.02}}, "dipole_e_Å": 0.18, "positions_Å": "F181 3.50 0.83 16.38; F183 1.04 3.36 16.57; Al193 2.30 2.06 16.99; F194 1.07 0.82 16.41; F195 2.34 2.02 18.61; F196 3.59 3.25 16.41"}, {"state": "the surface with 1 dmae on its Al atom and 1 F fewer", "formula": "Al₄₉C₄H₁₀NOF₁₄₆", "other_starts_relaxed_by_dft_lie_higher_by_eV": [0.08, 0.46, 1.13], "bonded_neighbours_Å": {"Al192": "F194 1.64, F181 1.84, F195 1.86, F193 1.88, O196 1.89"}, "bonds_that_tie_it_to_the_surface_Å": {"Al192": [1.84, 1.86, 1.88]}, "ligands'_bonds_to_metal_atoms_Å": ["dmae: O196–Al45 1.83, O196–Al192 1.89, N199–Al16 2.11"], "rise_from_its_starting_place_Å": -0.1, "bader_charges_e": {"Al192": 2.63, "O196": -1.43, "N199": -1.16, "sum over the ligands": -0.76}, "gap_eV": {"r²SCAN+rVV10": 6.33, "HSE06-D3(BJ)": 7.36}, "band_edges_from_the_vacuum_eV": {"r²SCAN+rVV10": {"highest_filled": -8.67, "lowest_empty": -2.34}, "HSE06-D3(BJ)": {"highest_filled": -9.44, "lowest_empty": -2.08}}, "dipole_e_Å": 1.16, "positions_Å": "Al16 -2.93 3.89 14.95; Al45 0.54 3.82 14.83; F181 3.47 0.90 16.34; Al192 2.26 2.17 16.89; F193 1.05 0.84 16.34; F194 2.29 2.05 18.53; F195 3.65 3.32 16.45; O196 0.88 3.44 16.59; C197 -0.06 3.65 17.67; C198 -1.44 3.00 17.51; N199 -2.62 3.83 17.04; C200 -2.50 5.20 17.61; C201 -3.83 3.26 17.72; H202 -0.13 4.73 17.83; H203 0.39 3.22 18.56; H204 -1.71 2.65 18.51; H205 -1.38 2.10 16.89; H206 -1.73 5.78 17.11; H207 -3.44 5.73 17.50; H208 -2.26 5.13 18.68; H209 -4.71 3.84 17.47; H210 -3.96 2.22 17.42; H211 -3.68 3.30 18.80"}, {"state": "Hdmae", "formula": "C₄H₁₁NO", "bonded_neighbours_Å": {"H1": "O2 0.97"}, "bader_charges_e": {"H1": 0.57, "O2": -1.14, "N5": -1.05}}, {"state": "HF", "formula": "HF", "bonded_neighbours_Å": {"H1": "F2 0.92"}, "bader_charges_e": {"H1": 0.72, "F2": -0.72}}, {"state": "the surface without its Al atom and 3 F", "formula": "Al₄₈F₁₄₄", "bonded_neighbours_Å": {"F180": "Al35 1.66", "F192": "Al45 1.66", "Al45": "F192 1.66, F173 1.84, F169 1.84, F182 1.85, F174 1.86, F168 1.90", "Al34": "F150 1.73, F173 1.76, F149 1.76, F148 1.76, F152 1.76", "Al47": "F146 1.73, F65 1.75, F169 1.76, F145 1.76, F175 1.76", "F182": "Al16 1.76, Al45 1.85", "Al16": "F101 1.73, F102 1.75, F100 1.76, F182 1.76, F103 1.76"}, "gap_eV": {"r²SCAN+rVV10": 6.76, "HSE06-D3(BJ)": 8.2}, "dipole_e_Å": 0.0, "positions_Å": "Al16 -2.95 3.88 14.53; Al34 3.98 3.88 14.53; Al45 0.55 3.86 14.92; Al47 0.38 0.41 14.53; F180 3.59 0.81 16.50; F182 -1.21 4.09 14.41; F192 0.24 4.27 16.49"}, {"state": "AlF₂(dmae)", "formula": "AlC₄H₁₀NOF₂", "bonded_neighbours_Å": {"Al1": "F3 1.66, F2 1.66, O4 1.73, N7 2.00"}, "bader_charges_e": {"Al1": 2.58, "F2": -0.89, "F3": -0.89, "O4": -1.37, "N7": -1.21}, "homo_lumo_gap_eV": {"r²SCAN+rVV10": 6.07, "HSE06-D3(BJ)": 6.6}, "positions_Å": "Al1 9.17 7.06 7.27; F2 10.31 7.23 6.08; F3 9.66 6.17 8.58; O4 7.51 6.97 6.80; C5 6.80 8.18 6.91; C6 7.79 9.34 7.03; N7 8.90 8.93 7.94; C8 10.07 9.82 7.79; C9 8.46 8.91 9.35; H10 6.13 8.15 7.79; H11 6.17 8.35 6.04; H12 7.33 10.27 7.40; H13 8.24 9.54 6.06; H14 10.87 9.47 8.44; H15 10.42 9.78 6.76; H16 9.81 10.84 8.06; H17 9.28 8.54 9.97; H18 8.17 9.91 9.66; H19 7.62 8.23 9.46"}, {"state": "AlF₃", "formula": "AlF₃", "bonded_neighbours_Å": {"Al1": "F4 1.63, F3 1.63, F2 1.63"}, "bader_charges_e": {"Al1": 2.6, "F4": -0.87}}]}, "run_times": ["r²SCAN+rVV10 relaxation in our DFT code, with the learned potential PET-MAD choosing the steps, 8 runs (192 to 211 atoms): 95 to 353 s each on 16 vCPUs (AMD EPYC, AMD EPYC 9755, Intel Xeon).", "r²SCAN+rVV10 single point in our DFT code, with a search for lower electronic states, 8 runs (192 to 211 atoms): 101 to 375 s each on 16 vCPUs (AMD EPYC, AMD EPYC 9755, Intel Xeon).", "search for low forms with the learned potential PET-MAD and D3(BJ), 5 runs (192 to 211 atoms): 3,469 to 7,269 s each on 16 vCPUs (AMD EPYC).", "search for low forms with the learned potential PET-MAD and D3(BJ) (196 atoms): 4,768 s on 32 vCPUs (AMD EPYC).", "rev-vdW-DF2 single point in our DFT code, with a search for lower electronic states, 4 runs (192 to 211 atoms): 75 to 199 s each on 16 vCPUs (AMD EPYC, AMD EPYC 9755).", "RPBE single point in our DFT code, with a search for lower electronic states, 4 runs (192 to 211 atoms): 63 to 113 s each on 16 vCPUs (AMD EPYC, AMD EPYC 9755, Intel Xeon).", "HSE06-D3(BJ) single point in our DFT code, with a search for lower electronic states (196 atoms): 17 s on one H200.", "ωB97M-V single point in our DFT code, with a search for lower electronic states (196 atoms): 52 s on one H200.", "HSE06-D3(BJ) single point in our DFT code, with a search for lower electronic states (211 atoms): 22 s on one H100.", "ωB97M-V single point in our DFT code, with a search for lower electronic states (211 atoms): 61 s on one H100.", "search for a molecule's low forms with the learned potential OrbMol-v2, 4 runs (2 to 19 atoms): 16 to 59 s each on 8 vCPUs (AMD EPYC).", "r²SCAN+rVV10 relaxation of a molecule in our DFT code, with the learned potential OrbMol-v2 choosing the steps, 4 runs (2 to 19 atoms): 12 to 85 s each on 16 vCPUs (AMD EPYC, Intel Xeon).", "r²SCAN+rVV10 single point of a molecule in our DFT code, with a search for lower electronic states, 4 runs (2 to 19 atoms): 29 to 72 s each on 8 vCPUs (AMD EPYC).", "rev-vdW-DF2 single point of a molecule in our DFT code, with a search for lower electronic states, 4 runs (2 to 19 atoms): 18 to 35 s each on 8 vCPUs (AMD EPYC).", "RPBE single point of a molecule in our DFT code, with a search for lower electronic states, 4 runs (2 to 19 atoms): 9 to 19 s each on 8 vCPUs (AMD EPYC).", "HSE06-D3(BJ) single point of a molecule in our DFT code, with a search for lower electronic states (17 atoms): 17 s on one H200.", "ωB97M-V single point of a molecule in our DFT code, with a search for lower electronic states (17 atoms): 19 s on one H200.", "HSE06-D3(BJ) single point of a molecule in our DFT code, with a search for lower electronic states, 2 runs (2 to 4 atoms): 19 to 20 s each on 8 vCPUs (AMD EPYC).", "ωB97M-V single point of a molecule in our DFT code, with a search for lower electronic states, 2 runs (2 to 4 atoms): 63 to 66 s each on 8 vCPUs (AMD EPYC).", "HSE06-D3(BJ) single point in our DFT code, with a search for lower electronic states, 2 runs (192 atoms): 418 to 428 s each on 16 vCPUs (AMD EPYC).", "ωB97M-V single point in our DFT code, with a search for lower electronic states, 2 runs (192 atoms): 1,727 to 2,219 s each on 16 vCPUs (AMD EPYC).", "HSE06-D3(BJ) single point of a molecule in our DFT code, with a search for lower electronic states (19 atoms): 14 s on one H100.", "ωB97M-V single point of a molecule in our DFT code, with a search for lower electronic states (19 atoms): 20 s on one H100.", "r²SCAN+rVV10 single point of the bulk crystal in our DFT code, with a search for lower electronic states (8 atoms): 4 s on 16 vCPUs (AMD EPYC).", "rev-vdW-DF2 single point of the bulk crystal in our DFT code, with a search for lower electronic states (8 atoms): 4 s on 16 vCPUs (AMD EPYC).", "RPBE single point of the bulk crystal in our DFT code, with a search for lower electronic states (8 atoms): 3 s on 16 vCPUs (AMD EPYC).", "HSE06-D3(BJ) single point of the bulk crystal in our DFT code, with a search for lower electronic states (8 atoms): 42 s on 16 vCPUs (AMD EPYC).", "ωB97M-V single point of the bulk crystal in our DFT code, with a search for lower electronic states (8 atoms): 23 s on one H200."]}